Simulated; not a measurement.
{"formula": "YCrB4", "space_group": "Pbam", "property": "altermagnetism and spin splitting", "method": {"name": "r²SCAN", "program": "dft", "known_error": "Its classing of a given order agreed with a second analysis for all 137 antiferromagnets in our tests, so it is as sure as the calculated order and structure."}, "notes": ["In the calculated order, spins are opposed in all of the Cr–Cr pairs at 2.42 Å and in none at 3.46 Å. The real crystal's pattern can be another.", "The remaining notes are on the crystal's structure and ground state.", "r²SCAN can give a metal moments that are too large, or that the real one lacks, and can choose the wrong order."], "values": {"is_altermagnet": false, "largest_spin_moment_within_a_sphere_μB": 1.66, "best_other_order_less_best_altermagnet_meV_per_magnetic_atom": -206}, "structure": {"cell": {"a": 5.942, "b": 11.489, "c": 3.458}, "sites": [["Y", "4g", 0.1239, 0.1512, 0], ["Cr", "4g", 0.1262, 0.4173, 0], ["B", "4h", 0.0251, 0.691, 0.5], ["B", "4h", 0.113, 0.5465, 0.5], ["B", "4h", 0.1377, 0.9678, 0.5], ["B", "4h", 0.2179, 0.8155, 0.5]], "relaxed_in": "r²SCAN", "starting_structure": "a measured one from the Crystallography Open Database"}, "ground_state": {"method": "r²SCAN", "program": "dft", "energy_above_hull_meV_per_atom": 0, "magnetic_order": "antiferromagnetic"}, "notes_on_the_results": {"notes": ["It isn't an altermagnet, since an inversion takes one spin's atoms to the other's, which makes the two spins' bands the same at every k-point. Of the orders that were searched, the best altermagnet lies 206 meV per Cr higher. That compares the best order of each sort on the structure and k-points of the search's rougher runs, and so leaves out what each gains by relaxing."]}}